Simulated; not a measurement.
{"formula": "Ru4IrGa5", "space_group": "P4/mmm", "property": "Mössbauer parameters", "of": {"nucleus": "99Ru"}, "method": {"name": "r²SCAN", "program": "dft", "known_error": "In our tests its isomer shifts missed 11 measured ones by 0.06 mm/s on average, of a range of 1.9."}, "notes": ["The parameters are for atoms at rest. Velocities are for the γ ray of 89.4 keV. The coupling is eQVzz, for the excited level's tabulated quadrupole moment Q of +231 mb (Stone, IAEA, INDC(NDS)-0833, 2021). A site's number counts its element's sites in the structure's order.", "The hyperfine field rests on the calculated magnetic order, leaves out its orbital and dipolar parts, which can be as large, and isn't given as a value. In our tests on two oxides, with parallel spins, it was 0.9 and 2.9 times the measured one.", "The isomer shift is against Ru metal, from the density at the nucleus by a straight line that is fitted to the measured shifts of 11 sites. Four of those are complex ions, which we calculated in salts of our own choice. We haven't compared this nucleus's calculated couplings with measured ones.", "Spin–orbit coupling is left out, which can move the gradients at and beside Ir. In our tests it moved some heavy elements' by next to nothing, and Bi's in Bi₂Se₃ by over half.", "The gradients are those of the magnetic state, whose order, uneven filling of the orbitals or slight distortion can give a site a gradient or an asymmetry that the structure's symmetry forbids."], "caution": "Some of these results are doubtful; see the notes after them.", "values": {"sites": {"Ru1": {"isomer_shift_mm_per_s": -0.6, "quadrupole_coupling_mm_per_s": 0.08, "Vzz_1e21_V_per_m2": 0.97, "asymmetry": 0, "Vzz_axis": "along c", "contact_hyperfine_field_T": null}, "Ru2": {"isomer_shift_mm_per_s": -0.58, "quadrupole_coupling_mm_per_s": -0.01, "contact_hyperfine_field_T": null}}, "mean_isomer_shift_mm_per_s": -0.59}, "structure": {"cell": {"a": 3, "c": 15.034}, "sites": [["Ru", "2g", 0, 0, 0.2006], ["Ru", "2g", 0, 0, 0.4003], ["Ir", "1a", 0, 0, 0], ["Ga", "1d", 0.5, 0.5, 0.5], ["Ga", "2h", 0.5, 0.5, 0.1038], ["Ga", "2h", 0.5, 0.5, 0.3011]], "relaxed_in": "r²SCAN", "starting_structure": "a calculated one from the Alexandria database"}, "ground_state": {"method": "r²SCAN", "program": "dft", "energy_above_hull_meV_per_atom": 14, "magnetic_order": "ferromagnetic", "kind_of_order_is_decided_in_this_method": false}, "notes_on_the_results": {"notes": ["At Ru1, a coarser mesh of k-points changes the quadrupole coupling by 0.01 mm/s.", "At Ru1 the calculation gives a contact hyperfine field of −1.1 T, counted as positive along the crystal's net spin moment.", "At Ru2, a coarser mesh of k-points changes the quadrupole coupling by 0.01 mm/s.", "So its gradient, in 10²¹ V/m², isn't given as a value: Vzz = −0.173 along c and η = 0.", "At Ru2 the calculation gives a contact hyperfine field of −2.9 T, counted as positive along the crystal's net spin moment.", "By Löwdin's projections, Ru1's d orbitals hold 7.56 electrons, and dxy + dx²−y² − (dxz + dyz)/2 − dz² is 0.00, with z along the axis of Vzz; Ru2's d orbitals hold 7.52 electrons, and dxy + dx²−y² − (dxz + dyz)/2 − dz² is 0.00, with z along the axis of Vzz. These counts move charge from anions to cations, so they compare only between sites with like neighbours, and to about 0.03 electron. A positive imbalance makes Vzz more positive, but uneven p orbitals, which aren't counted, often outweigh it.", "The remaining notes are on the crystal's structure and ground state.", "The magnetic order is undecided, since the lowest states are too close to rank with confidence. DFT often gives a metal weak moments that the real one lacks, so this one's may not be real.", "Spin–orbit coupling takes the ground state's largest spin moment from 0.18 to 0.09 μB."]}, "run_times": {"this_property": ["r²SCAN single point with electric field gradients, 2 runs (10 atoms, spin-polarised): 58 s (1,350 k-points) and 92 s (2,888 k-points) on 16 vCPUs (AMD EPYC).", "r²SCAN single point (10 atoms, 676 k-points, spin-polarised): 31 s on 16 vCPUs (AMD EPYC).", "Together these used 48 vCPU-minutes."]}}